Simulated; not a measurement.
{"formula": "ScZrMo4", "space_group": "F-43m", "property": "dilute substitutional solute", "of": {"solute": "Fe"}, "method": {"name": "r²SCAN supercell, relaxed in a fixed cell and corrected for its strain", "program": "dft", "known_error": "In pure non-magnetic metals, plain r²SCAN missed 22 measured heats of solution by 0.13 eV on average and up to 0.5, 32 changes of volume by 0.6 Å³ and up to 3.8, with transition metals' the worst, and 18 bindings with a vacancy by 0.07 eV and up to 0.2, and all three heats at saturation were 0.3 to 0.7 eV too high; no compound was checked."}, "notes": ["One atom of Fe took the place of one of Mo or Zr or Sc in a supercell of 48 atoms that repeats every 10.7 Å, and the atoms were relaxed in the fixed cell. Each of three unlike sites was calculated."], "structure": {"cell": {"a": 7.579}, "sites": [["Sc", "4a", 0, 0, 0], ["Zr", "4c", 0.25, 0.25, 0.25], ["Mo", "16e", 0.6252, 0.6252, 0.6252]], "relaxed_in": "r²SCAN", "starting_structure": "a calculated one from the Alexandria database"}, "values": {"replaces": "Mo", "heat_of_solution_from_its_element_eV": 0.25, "chemical_potential_of_the_replaced_atom_for_that_heat_from_its_element_eV": 0.0, "heat_of_solution_at_saturation_eV": 0.5, "change_of_volume_Å3_per_solute_atom": -4.6, "solute_moment_μB": 2.4}, "ground_state": {"method": "r²SCAN", "program": "dft", "energy_above_hull_meV_per_atom": 4, "magnetic_order": "none"}, "notes_on_the_results": {"notes": ["Its heat of solution on Mo is 0.25 eV, counted from ferromagnetic bcc Fe (space group Im-3m). That is for the growth of the host that favours the solute most, with a chemical potential, counted from the element at 0 K, of 0.00 eV for Mo, in equilibrium with elemental Mo. The heat would be 1.68 eV on Zr and 1.98 eV on Sc, in the growth that favours each. At saturation the heat on Mo is 0.50 eV, with chemical potentials, counted from the elements at 0 K, of −0.25 eV for Fe and 0.00 eV for Mo, in equilibrium with elemental Mo, elemental Sc and solid ScFe₂ from the Materials Project. The higher the heat at saturation, the less dissolves. r²SCAN puts the magnetic metal Fe too low in energy beside many of its compounds, so a heat that is counted from it may be some tenths of an eV too high, above all where the solute loses its moment.", "With the Fe on Mo, relaxing moves the nearest atoms: 6 Mo by 0.03 Å inwards; 3 Sc by 0.01 Å inwards; 3 Zr by 0.02 Å inwards. The Fe stays on the site, and as nearest neighbours has 6 Mo at 2.65 Å, 3 Zr at 3.12 Å and 3 Sc at 3.13 Å. By the cell's stress and the host's bulk modulus, each atom of Fe would shrink the crystal by 4.6 Å³, or 25% of a mean atom's volume. The Fe has a moment of 2.43 μB. A real solute's may fluctuate or be screened, which this calculation can't show, and its size and heat depend on it. The cell has a net moment of 0.94 μB, along the solute's.", "On Zr the Fe would change the volume by −6.8 Å³, has a moment of 3.29 μB, and has 12 Mo at 3.11 Å and 4 Sc at 3.26 Å. On Sc it would change the volume by −6.0 Å³, has a moment of 3.45 μB, and has 12 Mo at 3.11 Å and 4 Zr at 3.26 Å.", "No site between the atoms was calculated. Each cell was relaxed again after the Fe had been pushed 0.3 Å off its place, so that no symmetry could hold it. That gained no more than 0.02 eV. A lower form may still have been missed. Zero-point motion and the entropy of vibrations are left out."]}, "run_times": {"this_property": ["Choice of a supercell: 3 s on 16 vCPUs (AMD EPYC).", "r²SCAN single point, 3 runs (6 atoms, 12×12×12 k-mesh): 22 to 24 s each on 4 vCPUs (Intel Xeon), summing to 68 s.", "r²SCAN single point, 6 runs (48 atoms, spin-polarised): from 27 s (16 k-points) to 4.4 min (6×6×6 k-mesh) on 16 vCPUs, summing to 9.7 min.", "r²SCAN relaxation in a fixed cell, 12 runs (48 atoms, 16 k-points): from 12 s (4 steps) to 3.9 min (spin-polarised, 5 steps) on 16 vCPUs, summing to 12 min.", "Together these used 6.0 vCPU-hours.", "Its runs, timed or not, include those on the perfect crystal, but not any shared ones behind its elements' energies and its competing phases."]}}